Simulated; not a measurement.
{"formula": "MgRuZn3", "space_group": "P2/m", "property": "Bader charges", "method": {"name": "r²SCAN, with Bader's analysis of the density", "program": "our DFT code", "known_error": "In our tests on over 100 crystals, our DFT code's and VASP's mean charges of an element differed by 0.01 e in the median, and by about 0.3 e at most, in perchlorates, where our DFT code's match a calculation with all the electrons."}, "notes": ["Sites are numbered by element in the order of the structure's list, and are given only where an element's atoms differ by 0.05 e or more.", "A Bader charge is not an oxidation state: in a salt it's usually smaller, and in an alloy it also counts how the atoms share the space.", "Our own script averages the atoms' charges, and gives any maximum of the density on a bond between two like atoms of a non-metal or metalloid to those atoms.", "Electrons between the atoms, as in an electride, count as an atom's unless the density has a maximum there."], "caution": "The crystal's structure or ground state is in some doubt; see the notes after the results.", "values": {"mean_charges_e": {"Mg": 1.58, "Ru": -1.01, "Zn": -0.19}, "charges_of_unlike_sites_e": {"Zn1": -0.25, "Zn2": -0.13, "Zn3": -0.18, "Zn4": -0.2}, "mean_basin_volumes_Å3": {"Mg": 5.4, "Ru": 20.9, "Zn": 15.4}}, "structure": {"cell": {"a": 6.684, "b": 5.375, "c": 8.651, "beta": 110.83}, "sites": [["Mg", "2m", 0.1305, 0, 0.3099], ["Mg", "2n", 0.2673, 0.5, 0.8936], ["Ru", "2m", 0.2837, 0, 0.8862], ["Ru", "2n", 0.1447, 0.5, 0.3118], ["Zn", "2i", 0, 0.2413, 0], ["Zn", "2l", 0.5, 0.2656, 0.5], ["Zn", "4o", 0.1842, 0.2595, 0.6076], ["Zn", "4o", 0.4098, 0.2434, 0.1832]], "relaxed_in": "r²SCAN", "starting_structure": "a calculated one from the Alexandria database"}, "ground_state": {"method": "r²SCAN", "program": "our DFT code", "energy_above_hull_meV_per_atom": 117, "magnetic_order": "antiferromagnetic", "kind_of_order_is_decided_in_this_method": false}, "notes_on_the_results": {"notes": ["The remaining notes are on the crystal's structure and ground state.", "The magnetic order is undecided, since the lowest states are too close to rank with confidence. Only some starts reach its moments, and DFT often gives such a metal moments that the real one lacks, so this one's may not be real.", "The ground state leaves out spin–orbit coupling, which is strong on Ru, and can change or remove the moments, and with them the order and any gap."]}, "run_times": {"this_property": ["Our DFT code, r²SCAN single point with Bader charges (40 atoms, 160 k-points, spin-polarised): 3.5 min on 16 vCPUs (Intel Xeon)."]}}